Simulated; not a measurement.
{"formula": "TeI4", "space_group": "I4_1/amd", "property": "relaxed structure and ground state", "method": {"name": "BEEF-vdW", "program": "VASP 6.6.1", "in_general": "The crystal is relaxed with density functional theory in VASP, a plane-wave PAW code, using BEEF-vdW, a nonlocal van der Waals functional that was trained on molecules, solids and surfaces, with spin. DFT starts from a learned potential's guess (PET-MAD or PET-OMat) where that lies near the starting structure, and from the starting structure too where the guess goes far. A few collinear magnetic orders are tried wherever a moment survives, and the relaxation keeps the starting symmetry unless such an order lowers it. All this is at 0 K, for perfectly ordered crystals, without zero-point energy, spin–orbit coupling or a Hubbard U. VASP gives the energies, forces and stresses, and our own optimiser moves the atoms and the cell, with the stress corrected for the finite cutoff.", "caveats": ["Spin–orbit coupling, which is left out, may narrow this gap. In our tests on 207 iodides, pooled over methods from PBE and r²SCAN to hybrids and G₀W₀, it took 0.2 eV off the gap in the median, and up to 0.5."]}, "values": {"volume_Å3_per_atom": 50.51, "density_g_per_cm3": 4.18, "formation_energy_eV_per_atom": -0.127, "band_gap_eV": 1.77, "least_direct_gap_eV": 1.79, "magnetic_order": "none"}, "structure": {"origin_choice": 2, "cell": {"a": 17.967, "c": 12.519}, "sites": [["Te", "16h", 0, 0.1134, 0.232], ["I", "16h", 0, 0.1267, 0.4982], ["I", "16h", 0, 0.1279, 0.0086], ["I", "32i", 0.1171, 0.0092, 0.2422]], "relaxed_in": "BEEF-vdW", "starting_structure": "a calculated one from the Materials Project", "before_relaxation": {"space_group": "I4_1/amd", "origin_choice": 2, "cell": {"a": 17.337, "c": 12.095}, "sites": [["Te", "16h", 0, 0.1116, 0.23], ["I", "16h", 0, 0.124, 0.5014], ["I", "16h", 0, 0.1259, 0.0015], ["I", "32i", 0.1201, 0.0045, 0.2399]]}}, "notes_on_the_results": {"notes": ["Relaxed TeI₄: space group I4_1/amd, 40 atoms in the primitive cell, 50.51 Å³ per atom, 4.18 g/cm³", "Neighbours: Te has 6 I (3 at 2.81 to 2.82 and 3 at 3.32 to 3.34 Å). I1 has 3 Te (2 at 3.32 and 1 at 3.34 Å). I2 has 1 Te at 2.81 Å. I3 has 1 Te at 2.82 Å.", "The strongest bonds, judged by their lengths, form separate Te₄I₁₆ groups, and the shortest contact between those is I–I at 4.51 Å.", "Formation energy: −0.127 eV per atom, from trigonal Te (space group P3_121) and solid I₂ (space group Cmce).", "Magnetism: no moments survive from a start with parallel spins.", "Band gap (BEEF-vdW): 1.77 eV, indirect, from a point near k = (1, 0, 0.08) to a point near k = (0, 0, 0.53). At their nearest, the two edges' k-points lie 0.19 Å⁻¹ apart. The least direct gap is 1.79 eV, at a point near k = (0, 0, 0.53). Spin–orbit coupling, which is left out, may narrow this gap. In our tests on 207 iodides, pooled over methods from PBE and r²SCAN to hybrids and G₀W₀, it took 0.2 eV off the gap in the median, and up to 0.5. Here k is in the reciprocal axes of the conventional cell."]}, "run_times": {"this_calculation": ["The learned potential PET-MAD, first guess at the structure, which DFT may not use (40 atoms): 12 s on 4 vCPUs (AMD EPYC).", "VASP, BEEF-vdW single point (40 atoms, 4 k-points, spin-polarised, light settings): 5.2 min on 32 vCPUs (AMD EPYC).", "The learned potential PET-OMat, finite-difference Hessian to precondition DFT's relaxation, 2 runs (40 atoms): 11 to 12 s each on 4 vCPUs (AMD EPYC).", "VASP, BEEF-vdW relaxation, 2 runs (40 atoms): 21 min (4 k-points, 5 steps) and 25 min (3×3×3 k-mesh, 3 steps) on 32 vCPUs.", "VASP, BEEF-vdW single point with band energies (40 atoms, 2×2×2 k-mesh, bands at 97 k-points): 40 min on 32 vCPUs (AMD EPYC).", "Together these used 48 vCPU-hours."]}}